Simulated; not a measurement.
{"formula": "Rb6PuO6", "space_group": "R-3", "property": "refractive index and optical absorption", "method": {"name": "r²SCAN by independent particles, moved to HSE06's gap, without excitons, local fields, phonons or spin–orbit coupling", "program": "dft", "known_error": "In our test on PbTe, whose gap spin–orbit coupling nearly closes, this method falsely made it a solar cell of 28% efficiency."}, "notes": ["Spin–orbit coupling, which is left out, splits a partly filled f shell, and may change the gap and this spectrum markedly.", "The onsets share the error of HSE06's gap. We have no test on such magnets, and in our tests on four magnetic dioxides of actinides HSE06 missed the measured gap by 0.3 eV on average.", "Coordinates of k are in the reciprocal axes of the conventional cell.", "The remaining notes are on the crystal's structure and ground state.", "A partly filled 5f shell has several states in r²SCAN, and a calculation can end in one that is up to 0.1 eV per atom above the lowest, with another gap and another ranking of the magnetic orders.", "r²SCAN puts the filled 5f levels of plutonium too high and the empty ones too low, so the real gap may be much wider than r²SCAN's, as it was by 1.5 to 2 eV in our tests of three dioxides.", "The ground state's two gaps alone don't show whether spin–orbit coupling has inverted the bands.", "With spin–orbit coupling a gap in r²SCAN is usually too narrow, unless the bands are inverted, so it needn't be nearer the real one than the gap without.", "r²SCAN can choose the wrong magnetic order, or give one to a crystal that really has none."], "caution": "Some of these results are doubtful; see the notes after them.", "values": {"refractive_index_at_long_wavelengths": 1.78, "electronic_permittivity": 3.17, "refractive_index_at_589_nm": 1.83, "refractive_index_at_589_nm_by_polarisation": {"across c": 1.84, "along c": 1.81}, "birefringence_at_long_wavelengths": 0.017, "birefringence_at_589_nm": 0.026, "abbe_number": null, "onset_of_direct_absorption_at_1_per_μm_eV": 2.72, "onset_above_band_gap_eV": 0.09, "onset_of_direct_absorption_at_10_per_μm_eV": 4.11, "direct_absorption_at_589_nm_per_μm": 0, "efficiency_of_an_ideal_solar_cell_0.5_μm_thick_by_direct_absorption_percent": 3.0}, "structure": {"cell": {"a": 10.455, "c": 8.869}, "sites": [["Rb", "18f", 0.0475, 0.2549, 0.6666], ["Pu", "3a", 0, 0, 0], ["O", "18f", 0.0342, 0.178, 0.138]], "relaxed_in": "r²SCAN", "starting_structure": "a guess, made by putting other elements into another crystal's structure, and relaxing or resizing it with learned potentials"}, "ground_state": {"method": "r²SCAN", "program": "dft", "energy_above_hull_meV_per_atom": 0, "magnetic_order": "ferromagnetic", "kind_of_order_is_decided_in_this_method": false}, "notes_on_the_results": {"notes": ["Spin–orbit coupling takes much of r²SCAN's gap, so this spectrum, which lacks it, may be far from the real one.", "Every transition is moved up by 1.75 eV, which makes the least direct gap 2.72 eV, as in HSE06. The band gap in HSE06 is 2.63 eV, and without phonons nothing is absorbed between the two.", "The transition across r²SCAN's least direct gap, at a point near k = (0.37, 0.2, 0.18), is forbidden or nearly so: its Kane energy 2|p|²/m is under 0.01 eV. No transition at that point up to 3.0 eV higher has a mean Kane energy of 1 eV.", "Up to 10 eV, the mean ε₂, smoothed by 0.1 eV, has 6 peaks, of which the lowest in energy and the most prominent are 1.7 at 4.2 eV, 1.6 at 5.0 eV, 3.7 at 6.7 eV and 2.9 at 7.5 eV.", "The mean index rises by 0.0465 from 656 to 486 nm, for an Abbe number of 17.8, which doesn't count, since the crystal absorbs at or near those wavelengths.", "Sunlight (AM1.5G) offers 4.7 mA/cm² above the band gap of 2.63 eV, of which a film 500 nm thick on a mirror, with no reflection at its front, absorbs 1.4 by direct transitions. With only the radiative loss of a perfect absorber with that gap, a film's efficiency would be 3.0%. That is as uncertain as the absorption near the edge.", "The shift exceeds the gap that it corrects, so the strength of the absorption near the edge is uncertain. Where that absorption is strong, the index is uncertain too, even at long wavelengths. In a magnet one shift for all transitions is crude, and those within an ion's own shell, which colour many such crystals, are missing. With Pu, spin–orbit coupling could lower the edge by anything from almost nothing to about 1.2 eV, and no value from this spectrum is corrected for that. If p, d or f levels of Pu form a band edge, spin–orbit coupling mixes them, which can brighten a weak or forbidden transition, though not one that parity forbids. r²SCAN misplaces the f levels of Pu, so the transitions from or to them are unreliable.", "The remaining notes are on the crystal's structure and ground state.", "The ground state's moments on plutonium are the spins alone, without the orbital moments that spin–orbit coupling brings. The real moments on plutonium, and their order, may be quite different, or they may vanish.", "The magnetic order is undecided, since the lowest states are too close to rank with confidence."]}, "run_times": {"this_property": ["HSE06 single point with band energies, 2 runs (13 atoms, 3×3×3 k-mesh, bands at 5 k-points, spin-polarised): 3.4 to 9.1 min each on 16 vCPUs (Intel Xeon).", "PBEsol+U single point, 2 runs (13 atoms, 3×3×3 k-mesh, spin-polarised): 11 to 26 s each on 4 vCPUs (Intel Xeon).", "PBEsol+U search for the lowest filling of the orbitals (13 atoms, 3×3×3 k-mesh, spin-polarised, light settings): 5.9 min on 4 vCPUs (Intel Xeon).", "r²SCAN single point with independent-particle optics, 2 runs (13 atoms, 160 k-points, spin-polarised): 19 s (1 k-point for the optics, 31 empty bands) and 2.2 min (66 empty bands, k·p interpolation between the k-points) on 16 vCPUs (AMD EPYC).", "Together these used 4.4 vCPU-hours."]}}